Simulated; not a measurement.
{"formula": "Ga5As3S3", "space_group": "Pmm2", "property": "point defect", "of": {"defect": "S vacancy", "site": ["S", "1b", 0, 0.5, 0.7964]}, "method": {"name": "r²SCAN supercell at one k-point, searched from several starting structures in PBEsol, corrected for its size, and set against HSE06's band edges", "program": "VASP 6.6.1, with our DFT code for the band edges and the permittivity, and pydefect 0.10.1 for the correction", "known_error": "Seven anion vacancies' levels were 0.6 eV from measured ones on average; formation energies were 0.5 eV off for Schottky and Frenkel pairs, nearly all in halides, and a like calculation of neutral oxygen vacancies was 0.8 eV off."}, "notes": ["Charges from +2 to −2 were calculated, in a supercell of 55 atoms whose images lie 9.6 Å apart. There, at one mean-value k-point, away from Γ, VASP relaxed twelve defect structures with PBEsol, and then, with r²SCAN, the best at each charge that the defect held. A relaxation stops, often at its first step in the second functional, once it is predicted to gain under 4 meV more in the first or 8 meV in the second, and that gain is counted. One that runs out of steps may have up to 50 meV left. The size correction (after Kumagai and Oba) uses a static permittivity of 10.2 to 12.7 by axis. Of two sites it is on the one that is lowest at a charge of +2, by 0.48 eV in PBEsol. Its other charges were started only there, and on another site its levels may differ.", "The remaining notes are on the crystal's structure and ground state.", "The gap in r²SCAN is typically 20 to 30% too narrow, by our tests."], "values": {"host_band_gap_eV": 1.71, "stable_charges": [0, -1], "transition_levels": [{"charges": "0/-1", "above_valence_band_eV": 1.43, "below_conduction_band_eV": 0.28}], "formation_energy_with_fermi_level_at_valence_band_top_eV": {"0": 0.88, "-1": 2.32, "-2": 4.14}, "formation_energy_with_fermi_level_in_mid_gap_eV": 0.88, "growth_for_these_energies": {"favours_the_defect": "most", "chemical_potentials_from_elements_at_0_K_eV": {"S": -0.95}, "in_equilibrium_with": ["the phases into which the crystal would decompose, in its place", "solid Ga₂S₃ from the Materials Project", "solid GaS from the Materials Project"]}, "opposite_growth": {"chemical_potentials_from_elements_at_0_K_eV": {"S": -0.75}, "in_equilibrium_with": ["the phases into which the crystal would decompose, in its place", "elemental As", "solid GaAs from the Materials Project", "solid Ga₂S₃ from the Materials Project"], "adds_to_formation_energy_eV": 0.2}, "unpaired_electrons": {"0": 0, "-1": 1}, "capture_of_a_carrier": {"charge_before": -1, "captures": "hole", "zero_phonon_line_eV": 1.43, "relaxation_energy_eV": 0.2, "mean_phonon_energy_meV": 30, "huang_rhys_factor": 6.6, "classical_barrier_to_nonradiative_capture_eV": 1.95, "emission_peak_if_radiative_eV": 1.24, "emission_width_at_300_K_eV": 0.25}}, "structure": {"cell": {"a": 3.884, "b": 11.606, "c": 5.577}, "sites": [["Ga", "1a", 0, 0, 0], ["Ga", "2g", 0, 0.3454, 0.0274], ["Ga", "2h", 0.5, 0.1748, 0.5042], ["As", "1c", 0.5, 0, 0.2597], ["As", "2g", 0, 0.1767, 0.7627], ["S", "1b", 0, 0.5, 0.7964], ["S", "2h", 0.5, 0.3401, 0.2738]], "relaxed_in": "r²SCAN", "starting_structure": "a calculated one, made by putting other elements into a structure from the Materials Project or the Crystallography Open Database and relaxing it with the learned potential PET-OMat"}, "ground_state": {"method": "r²SCAN", "program": "our DFT code", "energy_above_hull_meV_per_atom": 20, "magnetic_order": "none"}, "notes_on_the_results": {"notes": ["Aligned by the mean electrostatic potential, HSE06's valence-band top lies 0.19 eV below r²SCAN's, and its conduction-band bottom 0.23 eV above r²SCAN's, whose gap is 1.29 eV with the supercell's settings. Unless it is said below, a deep level stays put while those edges move, so its depth changes by that edge's shift.", "At a charge of 0, its 2 nearest Ga (at first 2.21 Å away) move about 0.3 Å inwards. At a charge of −1, with one unpaired electron and 49% of the atoms' spin on two Ga, its 2 nearest Ga (at first 2.21 Å away) move about 0.35 Å inwards.", "These energies put the crystal 20 meV per atom above its competing phases of other formulas, which is within the functional's error, so it is taken as level with them, which narrows the chemical potentials' range or fixes them.", "At a charge of −1 the defect can capture a hole from the valence-band top, which frees 1.43 eV. The atoms then move, by 1.7 amu^½ Å in mass-weighted distance, and give 0.20 eV to phonons, so the emission peaks at 1.24 eV. Of that relaxation, 0.05 eV is the correction for the cell's size, mostly for the ions' polarisation beyond it. The motion and its forces are only those within the cell. By the forces that set off that motion, the phonons' mean energy is 30 meV, and so the Huang–Rhys factor is 6.6. That makes the band 0.18 eV wide at half its height in the cold, and 0.25 eV at 300 K. The two states' parabolas cross 2.0 eV up, which is the classical barrier to capture without light. Any error in HSE06's gap passes into these energies. Stiff modes rule the phonons' mean energy, so the Huang–Rhys factor is a lower bound. In our tests in GaN, this method's emission peaks were 0.15 to 0.9 eV too low."]}, "run_times": {"this_property": ["Our DFT code, r²SCAN single point (11 atoms, 32 k-points): 12 s on 4 vCPUs (Intel Xeon).", "Our DFT code, HSE06 single point with band energies (11 atoms, 64 k-points, bands at 4 k-points): 1.8 min on 16 vCPUs (AMD EPYC).", "Our DFT code, r²SCAN single point with band energies (11 atoms, 72 k-points, bands at 4 k-points): 20 s on 4 vCPUs (Intel Xeon).", "Our DFT code, r²SCAN DFPT Γ-point phonons, permittivity and Born charges with their ground state (11 atoms, 100 k-points, further k-points of its own for the field's response): 2.2 min on 16 vCPUs (Intel Xeon).", "pydefect, finite-size charge corrections, 12 runs: 2 to 3 s each on 4 vCPUs, summing to 29 s.", "Its runs, timed or not, include those on the perfect crystal, and any on an element, but not those behind its hull of competing phases."]}}